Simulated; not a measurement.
{"formula": "InAs", "space_group": "F-43m", "property": "the elastic constants, and the bulk, shear and Young's moduli", "method": {"name": "small strains, starting from the crystal as relaxed in vdW-DF2", "program": "VASP 6.6.1", "run_in": "vdW-DF2", "as_run": ["VASP strained the relaxed crystal, in vdW-DF2."], "in_general": "The cell is strained slightly along each independent direction, its atoms are relaxed, and the elastic constants are read from the stresses, in the ground state's own method and magnetic order. The moduli are Hill's means for a dense polycrystal at 0 K. They say how a perfect crystal gives at first, and nothing of when it yields or breaks. Our DFT code, VASP or ABINIT gives the forces and stresses, and our own scripts fit the constants to them. Outside our DFT code they also relax the atoms, and they correct VASP's stress for its cutoff."}, "notes": ["VASP strained the relaxed crystal, in vdW-DF2."], "structure": {"cell": {"a": 6.375}, "sites": [["In", "4a", 0, 0, 0], ["As", "4c", 0.25, 0.25, 0.25]], "relaxed_in": "vdW-DF2", "starting_structure": "a measured one from the Crystallography Open Database"}, "values": {"bulk_modulus_in_GPa": 37, "shear_modulus_in_GPa": 21, "Young's_modulus_in_GPa": 53}, "notes_on_the_results": {"notes": ["Elastic constants in GPa (atoms relaxed under strains of about 2%): C₁₁ = 55.3, C₁₂ = 27.8, C₄₄ = 27.6.", "A polycrystal, by Hill's mean: bulk modulus 37.0 GPa, shear modulus 20.9 GPa, Young's modulus 52.7 GPa, Poisson's ratio 0.26."]}, "run_times": {"this_calculation": ["The learned potential PET-OMat, finite-difference Hessian to precondition DFT's relaxation, 2 runs (2 atoms): 8 s each on 4 vCPUs (AMD EPYC).", "VASP, vdW-DF2 relaxation in a fixed cell for the elastic constants, 2 runs (2 atoms, 18×18×18 k-mesh, 3 steps): 3.1 to 3.6 min each on 16 vCPUs (AMD EPYC).", "Together these used 1.8 vCPU-hours."]}}